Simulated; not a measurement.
{"formula": "HfNb2C3", "space_group": "P-3m1", "property": "surface energy and work function", "of": {"face": "(1 0 -1 1)", "termination": "half a plane of C, with Nb at 0.45 Å, C at 0.89 Å and Hf at 1.31 Å beneath it as cut"}, "method": {"name": "r²SCAN on a slab", "program": "dft", "known_error": "In our r²SCAN tests, work functions were 0.2 eV too low on average and up to 0.7 (37 faces of 16 crystals), and five elements' mean surface energies within 21% of measurement; compounds' are untested."}, "notes": ["The surface stress is rough: in our test on one face of a metal, it went from 0.8 to 1.9 N/m with the mesh and the thickness.", "The cut leaves half of one plane on each side, and a face that ends in a whole plane can have very different values.", "The cut breaks 18.7 Nb–C (2.24 to 2.27 Å), 18.7 Nb–Nb (3.12 to 3.21 Å), 15.0 Hf–Nb (3.25 Å), 7.5 Hf–C (2.29 Å) and 7.5 Hf–Hf (3.21 Å) bonds per nm², for the two new faces together.", "The slab is bare and stoichiometric. A learned potential (PET-OMat) chose its cut and starting positions, from which r²SCAN relaxed it. A reconstruction may have been missed, and no other thickness was tried.", "The values leave out spin–orbit coupling."], "values": {"surface_energy_J_per_m2": 2.44, "work_function_eV": 4.03, "tensile_surface_stress_averaged_over_directions_N_per_m": 1.4, "outer_atoms_move_out_from_slab_middle_A": {"C": -0.1}}, "structure": {"cell": {"a": 3.206, "c": 7.841}, "sites": [["Hf", "1a", 0, 0, 0], ["Nb", "2d", "1/3", "2/3", 0.3399], ["C", "1b", 0, 0, 0.5], ["C", "2d", "1/3", "2/3", 0.828]], "relaxed_in": "r²SCAN", "starting_structure": "a calculated one from the Open Quantum Materials Database", "slab": {"atoms": 60, "thickness_A": 13.1, "surface_cell": {"a": 6.41, "b": 8.47, "gamma": 79.1}}}, "ground_state": {"method": "r²SCAN", "program": "dft", "energy_above_hull_meV_per_atom": 0, "magnetic_order": "none"}, "notes_on_the_results": {"notes": ["Another cut of this face gives 2.65 J/m², as the mean of its two sides.", "Another cut of this face gives 2.4 J/m², as the mean of its two sides."]}, "run_times": {"this_property": ["The learned potential PET-OMat, first guess at the structure, which DFT may not use (6 atoms): 9 s on 4 vCPUs (AMD EPYC).", "The learned potential PET-OMat, screening and relaxations of candidate slabs, 3 runs (at most 112 atoms): from 38 s (1 face) to 2.4 min (14 faces) on 16 vCPUs (AMD EPYC), summing to 3.7 min.", "r²SCAN relaxation in a fixed cell (30 atoms, 48 k-points, cell with vacuum, 8 steps): 29 s on 16 vCPUs (AMD EPYC).", "r²SCAN single point, 2 runs: 49 s (6 atoms, 2,958 k-points) and 90 s (30 atoms, 102 k-points, cell with vacuum) on 4 vCPUs (Intel Xeon 6975P-C).", "r²SCAN relaxation in a fixed cell, 4 runs (cell with vacuum): from 27 s (24 atoms, 84 k-points, 5 steps) to 2.8 min (60 atoms, 30 k-points, 7 steps) on 16 vCPUs (AMD EPYC), summing to 6.6 min.", "r²SCAN single point, 6 runs: from 29 s (24 atoms, 170 k-points, cell with vacuum) to 2.3 min (60 atoms, 63 k-points, cell with vacuum) on 16 vCPUs (AMD EPYC), summing to 6.2 min.", "r²SCAN single point (6 atoms, 2,975 k-points): 83 s on 4 vCPUs (AMD EPYC).", "Together these used 4.8 vCPU-hours.", "These runs were for 5 cuts of its faces together."]}}